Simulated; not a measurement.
{"formula": "Pd2TiIn", "space_group": "Fm-3m", "property": "relaxed structure and ground state", "method": {"name": "MS2", "program": "VASP 6.6.1", "in_general": "The crystal is relaxed with density functional theory in VASP, a plane-wave PAW code, using MS2, a meta-GGA functional, with spin. DFT starts from a learned potential's guess (PET-MAD or PET-OMat) where that lies near the starting structure, and from the starting structure too where the guess goes far. A few collinear magnetic orders are tried wherever a moment survives, and the relaxation keeps the starting symmetry unless such an order lowers it. All this is at 0 K, for perfectly ordered crystals, without zero-point energy, spin–orbit coupling, a Hubbard U or long-range dispersion forces. VASP gives the energies, forces and stresses, and our own optimiser moves the atoms and the cell, with the stress corrected for the finite cutoff. In our tests, runs on one structure settled in states up to 0.17 eV per atom apart, and volumes were up to 8% too small."}, "structure": {"cell": {"a": 6.374}, "sites": [["Pd", "8c", 0.25, 0.25, 0.25], ["Ti", "4a", 0, 0, 0], ["In", "4b", 0.5, 0.5, 0.5]], "relaxed_in": "MS2", "starting_structure": "a calculated one from the Materials Cloud three-dimensional crystals database, as copied in the data set Massive Atomic Diversity", "before_relaxation": {"space_group": "Fm-3m", "cell": {"a": 6.359}, "sites": [["Pd", "8c", 0.25, 0.25, 0.25], ["Ti", "4a", 0, 0, 0], ["In", "4b", 0.5, 0.5, 0.5]]}}, "values": {"volume_Å3_per_atom": 16.19, "density_g_per_cm3": 9.63, "formation_energy_eV_per_atom": -0.612, "band_gap_eV": 0.0, "magnetic_order": "none"}, "notes_on_the_results": {"notes": ["Relaxed Pd₂TiIn: space group Fm-3m, 4 atoms in the primitive cell, 16.19 Å³ per atom, 9.63 g/cm³", "Neighbours: Pd has 4 Ti at 2.76 Å, 4 In at 2.76 Å and 6 Pd at 3.19 Å. Ti has 8 Pd at 2.76 Å and 6 In at 3.19 Å. In has 8 Pd at 2.76 Å and 6 Ti at 3.19 Å.", "Formation energy: −0.612 eV per atom, from fcc Pd (space group Fm-3m, ferromagnetic in MS2, unlike the real metal), hcp Ti (space group P6_3/mmc) and tetragonal In (space group I4/mmm).", "Magnetism: no moments. No lower state came from starting with parallel spins. The first, coarse run had moments, which died in the relaxation.", "Band gap (MS2): none, so it is a metal. The density of states at the Fermi level, averaged over about 0.1 eV, is 0.83 per eV per atom."]}, "run_times": {"this_calculation": ["VASP, MS2 single point, 3 runs (4 atoms, light settings): from 76 s (7×7×7 k-mesh) to 1.9 min (4×4×4 k-mesh, spin-polarised) on 4 vCPUs (AMD EPYC), summing to 4.8 min.", "The learned potential PET-OMat, finite-difference Hessian to precondition DFT's relaxation, 3 runs (4 atoms): 10 to 11 s each on 4 vCPUs (AMD EPYC), summing to 31 s.", "VASP, MS2 relaxation, 2 runs (4 atoms, 7×7×7 k-mesh, spin-polarised, 3 steps): 6.0 to 7.1 min each on 4 vCPUs (AMD EPYC).", "VASP, MS2 relaxation (4 atoms, 12×12×12 k-mesh, 3 steps): 3.0 min on 16 vCPUs (AMD EPYC).", "VASP, MS2 single point with band energies (4 atoms, 9×9×9 k-mesh, bands at 72 k-points): 4.3 min on 4 vCPUs (AMD EPYC).", "Together these used 2.3 vCPU-hours."]}}